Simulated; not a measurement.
{"formula": "CaCuRhO4", "space_group": "Imma", "property": "surface energy and work function", "of": {"face": "(1 1 0)", "terminations": ["Ca, with 2 O at 0.84 Å beneath it as cut", "2 O, with CuRh at 0.26 Å beneath it as cut"]}, "method": {"name": "r²SCAN on a slab", "program": "dft", "known_error": "In our r²SCAN tests on four faces of Fe and Ni, work functions were 0.25 to 1.0 eV too low, and Fe's mean surface energy matched measurement; other magnets' are untested."}, "notes": ["The slab was started in the crystal's magnetic order, and no other was tried at the face.", "The surface stress is rough: in our test on one face of a metal, it went from 0.8 to 1.9 N/m with the mesh and the thickness.", "The moments are sizes, for each element's outermost atoms, however deep those lie. Each is within a sphere whose radius is about 0.4 of its atom's shortest bond, so a change in that bond at the face changes the value by that alone.", "The cut breaks 7.8 Ca–O (2.18 to 2.74 Å), 5.2 Cu–O (1.94 Å) and 5.2 Rh–O (2.04 Å) bonds per nm², for the two new faces together.", "The slab's two sides differ, so its energy and stress are their means, and any pair of numbers is in the order of the terminations.", "The slab is bare and stoichiometric. A learned potential (PET-OMat) chose its cut and starting positions, from which r²SCAN relaxed it, with its middle held. A reconstruction may have been missed, and no other thickness was tried.", "The remaining notes are on the crystal's structure and ground state.", "r²SCAN binds monovalent Cu in oxides too weakly against divalent Cu and the metal, by about 0.1 eV for each Cu atom in our test against measurement. So it makes Cu₂O unstable against CuO and Cu, though the real one is stable.", "Without a U, r²SCAN can turn an insulating oxide or halide with moments into a metal.", "r²SCAN can give a metal moments that are too large, or that the real one lacks, and can choose the wrong order."], "caution": "The crystal's structure or ground state is in some doubt; see the notes after the results.", "values": {"mean_surface_energy_J_per_m2": 1.21, "work_function_eV": [2.44, 5.8], "mean_tensile_surface_stress_averaged_over_directions_N_per_m": 0.4, "outer_atoms_move_out_from_slab_middle_A": [{"Ca": -0.05}, {"O": {"least": -0.62, "greatest": 0.1}}], "moment_within_spheres_of_topmost_atoms_μB": [{"Cu": 0.46}, {"Cu": 0.45}], "their_moment_within_spheres_in_the_crystal_μB": [{"Cu": 0.37}, {"Cu": 0.37}]}, "structure": {"cell": {"a": 6.063, "b": 6.454, "c": 8.726}, "sites": [["Ca", "4e", 0, 0.25, 0.6777], ["Cu", "4c", 0.25, 0.25, 0.25], ["Rh", "4a", 0, 0, 0], ["O", "8h", 0, 0.0664, 0.2223], ["O", "8i", 0.1989, 0.25, 0.9598]], "relaxed_in": "r²SCAN", "starting_structure": "a calculated one from the Alexandria database", "slab": {"atoms": 42, "thickness_A": 13.3, "surface_cell": {"a": 6.22, "b": 6.22, "gamma": 89.2}}}, "ground_state": {"method": "r²SCAN", "program": "dft", "energy_above_hull_meV_per_atom": 106, "magnetic_order": "ferrimagnetic"}, "notes_on_the_results": {"notes": ["Another cut of this face gives 1.12 J/m².", "The remaining notes are on the crystal's structure and ground state.", "The ground state leaves out spin–orbit coupling, which is strong on Rh, and can change or remove the moments, and with them the order and any gap."]}, "run_times": {"this_property": ["The learned potential PET-OMat, first guess at the structure, which DFT may not use (14 atoms): 9 s on 4 vCPUs (AMD EPYC).", "The learned potential PET-OMat, screening and relaxations of candidate slabs, 3 runs (at most 96 atoms): from 2.0 min (1 face) to 7.1 min (12 faces) on 16 vCPUs (AMD EPYC), summing to 11 min.", "r²SCAN relaxation in a fixed cell, 6 runs (spin-polarised, cell with vacuum): from 2.4 min (28 atoms, 36 k-points, 6 steps) to 11 min (56 atoms, 24 k-points, 8 steps) on 16 vCPUs (Intel Xeon), summing to 46 min.", "r²SCAN single point, 12 runs (spin-polarised): from 80 s (14 atoms, 1,134 k-points) to 17 min (56 atoms, 54 k-points, cell with vacuum) on 16 vCPUs (Intel Xeon), summing to 77 min.", "Together these used 36 vCPU-hours.", "These runs were for 6 cuts of its faces together."]}}